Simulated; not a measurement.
{"formula": "C10H9BrO5", "space_group": "P-1", "property": "refractive index and optical absorption", "method": {"name": "r²SCAN+rVV10 by independent particles, moved to HSE06's gap, without excitons, local fields, phonons or spin–orbit coupling", "program": "dft", "known_error": "In our tests on three crystals of molecules or rare-gas atoms the refractive index was 6 to 9% too high, partly because their relaxed cells are denser than the measured ones."}, "notes": ["Local fields, which are strong in a molecule or a molecular ion, would lower the index most along its bonds, and can halve the birefringence, though they hardly changed a carbonate's.", "The onsets rest on HSE06's gap, which is too narrow in such crystals, and leave out excitons, which lower a real edge and so take back much of that error, or reverse it. In our two tests, that gap lay 0.3 and 0.4 eV above the measured edge of absorption.", "Coordinates of k are in the reciprocal axes of the conventional cell.", "The remaining notes are on the crystal's structure and ground state.", "In a crystal of molecules, the gap in r²SCAN+rVV10 was typically 35 to 45% narrower than by G₀W₀ in our tests."], "structure": {"cell": {"a": 7.355, "b": 7.816, "c": 9.461, "alpha": 103.31, "beta": 95.4, "gamma": 112.1}, "sites": [["C", "2i", 0.1598, 0.3762, 0.2578], ["C", "2i", 0.1831, 0.8631, 0.469], ["C", "2i", 0.1993, 0.281, 0.025], ["C", "2i", 0.216, 0.1787, 0.892], ["C", "2i", 0.222, 0.4713, 0.0547], ["C", "2i", 0.2619, 0.2756, 0.7829], ["C", "2i", 0.2675, 0.5713, 0.9498], ["C", "2i", 0.2847, 0.1677, 0.6396], ["C", "2i", 0.2878, 0.4679, 0.8131], ["C", "2i", 0.3186, 0.8775, 0.1117], ["H", "2i", 0.0169, 0.337, 0.2942], ["H", "2i", 0.0698, 0.7185, 0.4526], ["H", "2i", 0.1526, 0.9203, 0.3793], ["H", "2i", 0.1941, 0.0297, 0.8702], ["H", "2i", 0.1767, 0.8449, 0.1487], ["H", "2i", 0.2873, 0.4208, 0.3478], ["H", "2i", 0.3318, 0.8629, 0.4756], ["H", "2i", 0.3775, 0.0232, 0.1019], ["H", "2i", 0.4266, 0.8628, 0.1896], ["O", "2i", 0.1521, 0.2157, 0.1438], ["O", "2i", 0.1679, 0.9778, 0.6065], ["O", "2i", 0.1881, 0.5317, 0.1925], ["O", "2i", 0.289, 0.754, 0.9654], ["O", "2i", 0.3947, 0.2356, 0.5604], ["Br", "2i", 0.3411, 0.6044, 0.6696]], "relaxed_in": "r²SCAN+rVV10", "starting_structure": "a measured one from the Crystallography Open Database"}, "values": {"refractive_index_at_long_wavelengths": 1.79, "electronic_permittivity": 3.19, "refractive_index_at_589_nm": 1.84, "refractive_index_at_589_nm_by_polarisation": {"at 25° from a": 1.56, "at 11° from b": 1.91, "at 16° from c": 2.02}, "birefringence_at_long_wavelengths": 0.4, "birefringence_at_589_nm": 0.466, "abbe_number": 18, "onset_of_direct_absorption_at_1_per_μm_eV": 3.78, "onset_above_band_gap_eV": 0.11, "onset_of_direct_absorption_at_10_per_μm_eV": 3.88, "direct_absorption_at_589_nm_per_μm": 0, "efficiency_of_an_ideal_solar_cell_0.5_μm_thick_by_direct_absorption_percent": 0.3}, "ground_state": {"method": "r²SCAN+rVV10", "program": "dft", "energy_above_hull_meV_per_atom": 315, "magnetic_order": "none"}, "notes_on_the_results": {"notes": ["Every transition is moved up by 0.84 eV, which makes the least direct gap 3.78 eV, as in HSE06. The band gap in HSE06 is 3.67 eV, and without phonons nothing is absorbed between the two.", "The transition across r²SCAN+rVV10's least direct gap, at a point near k = (0.17, −0.42, 0.01), is weak: its Kane energy 2|p|²/m is 0.24 eV, as a mean over polarisations. The first transition at that point whose mean Kane energy is 1 eV or more lies 1.56 eV higher. But absorption is strong just above that gap, so the transition across the least direct gap doesn't describe the edge.", "Some polarisation reaches 1 per μm at 3.78 eV, and at 5.36 eV all of them do, a spread of 1.58 eV. The first polarisation lies at 32° from b and the last at 16° from a, 75° apart. In between, the strongest absorption falls back to 0.28 per μm, at 4.82 eV.", "Up to 11 eV, the mean ε₂, smoothed by 0.1 eV, has peaks of 2.8 at 4.5 eV, 2.9 at 5.5 eV, 2.1 at 6.9 eV and 3.2 at 10.0 eV.", "The remaining notes are on the crystal's structure and ground state.", "Its volume ends 9% smaller than in the measured structure from which it began. The calculation leaves out thermal and zero-point expansion."]}, "run_times": {"this_property": ["HSE06 single point with band energies (50 atoms, 3×3×3 k-mesh, bands at 8 k-points): 28 s on 32 vCPUs (AMD EPYC).", "r²SCAN+rVV10 single point with independent-particle optics (50 atoms, 48 k-points, 205 bands, k·p interpolation between the k-points): 45 s on 16 vCPUs (AMD EPYC).", "r²SCAN+rVV10 single point with independent-particle optics (50 atoms, 48 k-points, 1 k-point for the optics, 70 empty bands): 27 s on 16 vCPUs (AMD EPYC).", "Together these used 34 vCPU-minutes."]}}